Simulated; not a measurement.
{"formula": "Ir2Al9", "space_group": "P2_1/c", "property": "Mössbauer parameters", "of": {"nucleus": "193Ir"}, "method": {"name": "r²SCAN", "program": "dft", "known_error": "These runs use's own PAW data, which differ from the ground state's."}, "notes": ["Spin–orbit coupling is left out, which can move the gradients at and beside Ir. In our tests it moved some heavy elements' by next to nothing, and Bi's in Bi₂Se₃ by over half."], "values": {"sites": {"Ir": {"isomer_shift_mm_per_s": 0.71, "quadrupole_splitting_mm_per_s": 0.93, "Vzz_1e21_V_per_m2": 5.61, "asymmetry": 0.71, "Vzz_axis": "at 38° to its shortest bond (to Al)"}}}, "structure": {"cell": {"a": 6.356, "b": 6.434, "c": 8.709, "beta": 95.09}, "sites": [["Ir", "4e", 0.2637, 0.1233, 0.8312], ["Al", "2a", 0, 0, 0], ["Al", "4e", 0.0984, 0.714, 0.2258], ["Al", "4e", 0.2142, 0.1045, 0.5393], ["Al", "4e", 0.3879, 0.6933, 0.4983], ["Al", "4e", 0.4023, 0.0198, 0.2719]], "relaxed_in": "r²SCAN", "starting_structure": "a guess, made by putting other elements into another crystal's structure, and relaxing or resizing it with learned potentials"}, "ground_state": {"method": "r²SCAN", "program": "dft", "energy_above_hull_meV_per_atom": 0, "magnetic_order": "none"}, "notes_on_the_results": {"notes": ["The parameters are for atoms at rest. Velocities are for the γ ray of 73 keV. The splitting has the sign of eQVzz, for the ground level's tabulated quadrupole moment Q of +751 mb (Stone, IAEA, INDC(NDS)-0833, 2021).", "By Löwdin's projections in the DFT code, Ir's d orbitals hold 8.22 electrons, and dxy + dx²−y² − (dxz + dyz)/2 − dz² is +0.01, with z along the axis of Vzz. These counts move charge from anions to cations, so they compare only between sites with like neighbours, and to about 0.03 electron. A positive imbalance makes Vzz more positive, but uneven p orbitals, which aren't counted, often outweigh it.", "The isomer shift is against Ir metal, from the density at the nucleus by a straight line that is fitted to the measured shifts of 7 sites. So few sites make the known error itself unsure, and five of them are complex ions, which we calculated in salts of our own choice.", "The remaining notes are on the crystal's structure and ground state.", "The crystal's relaxation began in space group Pc with 22 atoms in the primitive cell, and ended within 0.03 Å of the higher symmetry of space group P2_1/c."]}, "run_times": {"this_property": ["r²SCAN single point with electric field gradients (22 atoms, 540 k-points): 2.4 min on 4 vCPUs (Intel Xeon).", "r²SCAN single point with electric field gradients on a coarser k-mesh as a check (22 atoms, 280 k-points): 88 s on 4 vCPUs (Intel Xeon).", "r²SCAN single point (22 atoms, 280 k-points): 23 s on 16 vCPUs (AMD EPYC).", "Together these used 22 vCPU-minutes."]}}